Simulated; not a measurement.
{"formula": "RbBe2P3O10", "space_group": "C2/c", "property": "point defect", "of": {"defect": "Cu on Be's site"}, "method": {"name": "HSE06 supercell at one k-point, with the atoms held where r²SCAN left them after a search in PBEsol, and corrected for its size", "program": "VASP 6.6.1, with our DFT code for the band gap and the permittivities, and pydefect 0.10.1 for the correction", "known_error": "Twelve levels of V to Ni in five semiconductors, none an oxide or halide, lay 0.2 eV too near the valence band on average and up to 0.75."}, "notes": ["Charges from +1 to −3 were calculated, in a supercell of 128 atoms whose images lie 12.2 Å apart. There, at one mean-value k-point, away from Γ, VASP relaxed 18 defect structures with PBEsol, and then, with r²SCAN, the best at each charge that the defect held. A relaxation stops, often at its first step in the second functional, once it is predicted to gain under 4 meV more in the first or 8 meV in the second, and that gain is counted. One that runs out of steps may have up to 50 meV left. The size correction (after Kumagai and Oba) uses a static permittivity of 4.7 to 6.1 by axis.", "Where Cu has a partly filled d or f shell, its levels are less sure, since its structures and spins come from semilocal functionals, and a hybrid too can misplace such a shell.", "Each charge's spin was chosen at a k-point that splits degenerate levels, and in PBEsol unless another came close there, so a higher one may be the true one. Only the nearest neighbours are listed, so longer bonds may be left out.", "The remaining notes are on the crystal's structure and ground state.", "The gap in r²SCAN is typically 20 to 30% too narrow, by our tests."], "caution": "Some of these results are doubtful; see the notes after them.", "structure": {"cell": {"a": 12.213, "b": 8.715, "c": 8.956, "beta": 117.4}, "sites": [["Rb", "4e", 0, 0.2001, 0.25], ["Be", "8f", 0.2438, 0.0438, 0.0623], ["P", "4e", 0, 0.6188, 0.25], ["P", "8f", 0.1828, 0.1849, 0.7467], ["O", "8f", 0.0486, 0.2709, 0.6523], ["O", "8f", 0.106, 0.4727, 0.8763], ["O", "8f", 0.1707, 0.0675, 0.8625], ["O", "8f", 0.1955, 0.115, 0.6018], ["O", "8f", 0.2246, 0.1893, 0.1629]], "relaxed_in": "r²SCAN", "starting_structure": "a measured one from the Crystallography Open Database"}, "values": {"host_band_gap_eV": 7.6, "stable_charges": [1, 0, -1], "transition_levels": [{"charges": "+1/0", "above_valence_band_eV": 0.34, "below_conduction_band_eV": 7.25}, {"charges": "0/-1", "above_valence_band_eV": 4.41, "below_conduction_band_eV": 3.19}]}, "ground_state": {"method": "r²SCAN", "program": "our DFT code", "energy_above_hull_meV_per_atom": 0, "magnetic_order": "none"}, "notes_on_the_results": {"notes": ["VASP then ran HSE06 on three of the defect's structures and on the perfect cell, with the atoms held. Those are the states that were stable in r²SCAN or might become so, with any other spin that lay lowest in PBEsol but that neither of the two could hold, and the hybrid hasn't tested any other charge. The valence-band top is the perfect cell's highest level, moved by r²SCAN's step from its k-point to the true top, and the gap of 7.6 eV is HSE06's by our DFT code.", "As the Fermi level rises through the gap, the defect's charge goes from +1 to 0, then −1. (+1/0) lies 0.34 eV above the valence-band top and 7.25 eV below the conduction-band bottom. (0/−1) lies 4.41 eV above the valence-band top and 3.19 eV below the conduction-band bottom.", "Counting from the valence-band top, the study from r²SCAN's energies, in the same gap, has (+1/0) at 1.08 eV; (0/−1) at 4.33 eV.", "At a charge of −1, it has 4 O at 1.92 to 2.25 Å, where Be had 4 O at 1.60 to 1.66 Å, and lies 0.5 Å off the site. At a charge of 0, with one unpaired electron and 83% of the atoms' spin on one Cu, it has 4 O at 1.85 to 2.08 Å, where Be had 4 O at 1.60 to 1.66 Å, and lies 0.4 Å off the site. At a charge of +1, with two unpaired electrons and 54% of the atoms' spin on one Cu, it has 4 O at 1.84 to 1.88 Å, where Be had 4 O at 1.60 to 1.66 Å.", "In the study in r²SCAN, the last hole at a charge of +1 is bound hardly more deeply, if at all, than one that traps itself in the perfect crystal, which gains 0.96 eV with its self-interaction avoided. So it may belong or pass to the host, and that charge may not be stable. HSE06 often makes so wide a gap too narrow, by a few tenths of an eV or, in the widest, by over 2 eV, so levels may lie further from one edge or both than is given, and one just inside the true gap may be missed."]}, "run_times": {"this_property": ["Our DFT code, r²SCAN single point (32 atoms, 3×3×3 k-mesh): 12 s on 4 vCPUs (AMD EPYC).", "Our DFT code, HSE06 single point with band energies (32 atoms, 16 k-points, bands at 1 k-point): 68 s on 16 vCPUs (AMD EPYC).", "Our DFT code, r²SCAN single point with band energies (32 atoms, 48 k-points, bands at 4 k-points): 10 s on 16 vCPUs (AMD EPYC).", "Our DFT code, r²SCAN DFPT Γ-point phonons, permittivity and Born charges with their ground state (32 atoms, 3×3×3 k-mesh, further k-points of its own for the field's response): 52 s on 16 vCPUs (AMD EPYC).", "pydefect, finite-size charge corrections, 19 runs: 2 to 4 s each on 4 vCPUs, summing to 49 s.", "Its runs, timed or not, include those on the perfect crystal, and the semilocal search for the defect's structures."]}}